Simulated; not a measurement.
{"material": "amorphous B₀.₉Si₀.₁O₁.₅₅ on Ge₇Sn", "family": "amorphous insulators on silicon, germanium and other cubic channels", "design": {"channel": "Ge7Sn", "host": "B", "guest": "Si", "share": 0.1, "nitrogen": 0}, "what": "band alignment of amorphous B₀.₉Si₀.₁O₁.₅₅ and Ge₇Sn(001), as the mean of 10 stacks", "method": "A stack is periodic, with two abrupt interfaces on Ge₇Sn(001), and has no native oxide, interlayer, hydrogen or fixed charge. The insulator has just enough extra anions to take the electrons of the faces' cut bonds. The channel is an unstrained, ordered cell of eight atoms, and not a random alloy. The insulator was melted and quenched between the faces by the learned potential PET-MAD, with every mass set to 25 u, under restraints that keep the channel whole, its back bonds free of anions, the anions apart and the film unpolarised. Then r²SCAN relaxed it for up to about eight steps at one k-point, with the channel's inner planes held, and lined up the two sides by the potentials at their atoms. The insulator's edges are medians over 6 cells of the glass alone, which PET-MAD quenched and r²SCAN relaxed. They are from PBE0 with 1/ε∞ of exact exchange, in one snapshot of PET-MAD's zero-point and 300 K vibrations. The channel's edges are HSE06's at r²SCAN's lattice, with the valence edge raised as spin–orbit coupling raises r²SCAN's. The code is our DFT code, but for the channel's lattice and spin–orbit shift and the glass's ε∞, which are VASP's. The optical permittivity is from r²SCAN in VASP.", "check_against_measurements": {"summary": "This method failed its check, against internal photoemission from one group on 12 channels and photoemission from seven groups on silicon. Between channels, a change in the insulator's conduction edge over the channel's valence edge was 0.68 eV off (root mean square), where 0.5 was allowed and predicting no change gives 0.70. A change of insulator was 0.69 eV off for electrons, against 0.64, and 0.87 for holes, against 0.92. Without silica, both were about twice as far off as predicting no change. Against internal photoemission, the conduction edges of insulators other than silica lay 0.5 eV too low on silicon, on average, and 0.5 eV too high on germanium. Barriers for holes were 0.7 eV too high on average, and Al₂O₃'s and HfO₂'s on silicon 0.9 to 2.3 eV too high. Nine of the alloy channels weren't compared, SiGe among them. The channel's gap, which the barrier for electrons subtracts, is unchecked, as are the density, the permittivity and the bonds.", "properties": {}}, "caveats": ["The potential feels no long-range field, and it sets where the ions near the interface end up, and so the interface's dipole. Melting eight pairs again in r²SCAN moved their mean barriers by up to 0.7 eV, and the standard errors leave that out.", "A stack has a gap if r²SCAN gives it over 0.3 eV at its one k-point. The others are averaged in, and the mean is unsound if they are the majority.", "By our own rule, a cell is partly crystallised if its cations' strongest Bragg peak is over half a perfect crystal's. Glassy ones have 0.15 to 0.4 of it, and some lie between.", "The hybrid's gaps of these glasses can miss those of real films by about 2 eV either way. Silica's is 9.9 eV against a measured 8.9 (Afanas'ev and Stesmans, 2000)."], "caution": "Some of these results are doubtful; see the notes after them.", "percent_of_stacks_with_a_gap": 90.0, "channel_gap_ev": 0.019, "values": {"electron_barrier_ev": 4.95, "hole_barrier_ev": 5.682, "insulator_gap_ev": 10.651, "density_g_cm3": 1.567, "optical_permittivity": 1.916}, "standard_errors_of_sampling": {"electron_barrier_ev": 0.114, "hole_barrier_ev": 0.114, "insulator_gap_ev": 0.059, "density_g_cm3": 0.013, "optical_permittivity": 0.009}, "standard_deviation_between_stacks_ev": 0.345, "with_the_glass_edges_from": {"r2scan": {"electron_barrier_ev": 3.862, "hole_barrier_ev": 2.773}, "hse06": {"electron_barrier_ev": 3.969, "hole_barrier_ev": 3.679}, "dielectric_dependent_pbe0_at_rest": {"electron_barrier_ev": 5.102, "hole_barrier_ev": 6.027}}, "partly_crystallised_but_counted_with_the_rest": {"stacks": "0 of 10", "cells_of_the_glass": "0 of 6"}, "definitions": "The barrier for holes is the channel's valence edge less the insulator's, and that for electrons is the insulator's conduction edge less the channel's. By our own rule, the glass's valence edge passes over one filled level for every 20 anions, which in oxides usually puts it 0.2 to 0.7 eV under the highest, and with nitrogen can put it further. Its conduction edge passes over up to as many empty levels that are spread over fewer than ten atoms.", "notes_on_the_results": {"caveats": ["The channel has next to no gap in this calculation, and any that the real one has would lower the barrier for electrons."]}, "run_times": ["r²SCAN and HSE06 on the channel's crystal in our DFT code (8 atoms): 55 s on 16 vCPUs (Intel Xeon).", "melt, quench and vibrations of the glass with PET-MAD, 6 runs (130 atoms): 2,673 to 3,858 s each on 4 vCPUs (AMD EPYC).", "r²SCAN relaxation of the glass in our DFT code, 6 runs (130 atoms): 301 to 851 s each on 16 vCPUs (AMD EPYC).", "levels of the glass in our DFT code, once with HSE06 and twice with dielectric-dependent PBE0, 6 runs (130 atoms): 257 to 444 s each on 16 vCPUs (AMD EPYC).", "melt and quench of the insulator on the channel with PET-MAD, 10 runs (267 atoms): 595 to 1,509 s each on 16 vCPUs (AMD EPYC, Intel Xeon).", "r²SCAN relaxation of the stack in our DFT code, 10 runs (267 atoms): 287 to 730 s each on 16 vCPUs (AMD EPYC, Intel Xeon)."]}